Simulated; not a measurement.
{"formula": "Zr2Co3Ni4", "space_group": "Fmmm", "property": "relaxed structure and formation energy", "method": {"name": "r²SCAN", "program": "dft", "known_error": "On magnetic metals in our tests, it missed measured formation enthalpies by 0.08 eV per atom and volumes by 2% on average. Its competing phases and elements may have used any of our builds. Put on one zero, their energies agreed within 0.13 meV per atom in nine of ten, but about one magnetic run in fifty ended in another state."}, "notes": ["A learned potential took the relaxation's first steps, and DFT finished it. No distortion of lower symmetry was looked for, except any that an order of spins or orbitals brings, so the crystal may be unstable against one.", "The hull is built from a list of measured and predicted phases of these elements, in the same method. Most of those were relaxed by a learned potential and then loosely by DFT, which in a few left the potential's cell as it was.", "In our tests the cohesive energies of 22 transition metals missed by 0.4 eV per atom on average, and a compound carries its elements' errors in proportion.", "The states at the Fermi level are averaged over about 0.1 eV.", "A label such as Co1 counts that element's sites, in the structure's order.", "The formation energy is relative to ω-Zr (lower in r²SCAN than its usual form), ferromagnetic fcc Co (lower in r²SCAN than its usual form) and ferromagnetic fcc Ni.", "Our list of phases has no other structure of this formula, so none was compared.", "r²SCAN puts the magnetic metals Cr, Fe and Co too low in energy beside many of their compounds, so one that has been made can seem unstable, most of all where that element is among its competing phases. In our tests, the formation energies of CoSb, Co₂P, Zr₂Co, HfCo₂, FeGe, FeSi and Cr₃Si lay about 0.1 to 0.2 eV per atom above measured ones, but those of Pt's alloys with Cr or Fe (CrPt₃, FePt, FePt₃ and Fe₃Pt) lay about as far below.", "r²SCAN can give a metal moments that are too large, or that the real one lacks, and can choose the wrong order."], "caution": "Some of these results are doubtful; see the notes after them.", "values": {"formation_energy_eV_per_atom": -0.317, "energy_above_hull_meV_per_atom": 14, "cohesive_energy_eV_per_atom": 5.23, "band_gap_eV": 0.0, "states_at_fermi_level_per_eV_per_atom": 0.61, "unenhanced_sommerfeld_coefficient_mJ_per_K2_per_mol_of_atoms": 1.44, "density_g_per_cm3": 8.55, "volume_Å3_per_atom": 12.82, "magnetic_order": "ferromagnetic", "kind_of_order_is_decided_in_this_method": false, "net_moment_μB_per_formula_unit": 4.4, "dimensions_of_bonding": 3, "is_polar": false, "nearest_neighbours_Å": {"Co–Co": 2.3, "Ni–Ni": 2.35, "Zr–Ni": 2.7}, "neighbours": {"Zr": "8 Ni (2 at 2.70, 4 at 2.71 and 2 at 2.78 Å), 6 Co (2 at 2.84 and 4 at 2.89 Å) and 1 Zr at 3.35 Å", "Co1": "4 Co at 2.36 Å, 4 Ni at 2.51 Å and 4 Zr at 2.84 Å [icosahedron]", "Co2": "4 Co (2 at 2.30 and 2 at 2.36 Å), 4 Ni at 2.49 Å and 4 Zr at 2.89 Å [icosahedron]", "Ni": "6 Ni (1 at 2.35 and 5 at 2.68 to 2.98 Å), 3 Co (2 at 2.49 and 1 at 2.51 Å) and 4 Zr (1 at 2.70, 2 at 2.71 and 1 at 2.78 Å)"}, "lowest_mixture_of_other_formulas": [{"formula": "ZrNi3", "space_group": "P6_3/mmc", "share_of_atoms": 0.593, "formation_energy_eV_per_atom": -0.441, "structure_is_from": "the Materials Project"}, {"formula": "Zr6Co23", "space_group": "Fm-3m", "share_of_atoms": 0.358, "formation_energy_eV_per_atom": -0.195, "structure_is_from": "the Materials Project"}, {"formula": "Co", "share_of_atoms": 0.049}], "energy_above_that_mixture_meV_per_atom": 14}, "structure": {"cell": {"a": 4.593, "b": 8.238, "c": 12.201}, "sites": [["Zr", "8i", 0, 0, 0.3629], ["Co", "4a", 0, 0, 0], ["Co", "8e", 0.25, 0.25, 0], ["Ni", "16m", 0, 0.166, 0.1722]], "relaxed_in": "r²SCAN", "before_relaxation": {"source": "a calculated one from the Alexandria database", "space_group": "Fmmm", "cell": {"a": 4.634, "b": 8.312, "c": 12.206}, "sites": [["Zr", "8i", 0, 0, 0.3645], ["Co", "4a", 0, 0, 0], ["Co", "8e", 0.25, 0.25, 0], ["Ni", "16m", 0, 0.1657, 0.1707]]}}, "notes_on_the_results": {"notes": ["The relaxed crystal is itself among the listed phases, one from Alexandria.", "The magnetic order is undecided, since the lowest states are too close to rank with confidence."]}, "run_times": {"relaxation_and_ground_state": ["The learned potential PET-OMat, first guess at the structure, which DFT may not use (9 atoms): 10 s on 4 vCPUs (AMD EPYC).", "r²SCAN single point, 7 runs: from 6 s (9 atoms, 480 k-points, light settings) to 2.2 min (18 atoms, 240 k-points, spin-polarised, light settings) on 4 vCPUs, summing to 5.8 min.", "r²SCAN single point, 5 runs (spin-polarised): from 10 s to 21 s (both of those: 18 atoms, 240 k-points, light settings) on 16 vCPUs, summing to 87 s.", "r²SCAN relaxation, 4 runs (spin-polarised): from 32 s (18 atoms, 192 k-points, 4 steps) to 2.5 min (18 atoms, 162 k-points, 6 steps) on 4 vCPUs, summing to 5.0 min.", "r²SCAN single point, with its SCF unconverged (9 atoms, 480 k-points, spin-polarised, light settings): 2.9 min on 4 vCPUs (AMD EPYC 9R45).", "r²SCAN single point, with its SCF unconverged (18 atoms, 240 k-points, spin-polarised, light settings): 4.1 min on 16 vCPUs (AMD EPYC).", "r²SCAN single point, 2 runs (spin-polarised, light settings): 27 s (9 atoms, 480 k-points) and 2.7 min (18 atoms, 240 k-points) on one H100 GPU.", "r²SCAN single point, 2 runs (spin-polarised, light settings): 24 s (18 atoms, 240 k-points) and 2.4 min (9 atoms, 480 k-points) on 16 vCPUs (AMD EPYC).", "r²SCAN single point with band energies (9 atoms, 768 k-points, bands at 344 k-points, spin-polarised): 22 s on 16 vCPUs (AMD EPYC).", "Together these used 3.3 vCPU-hours and 3.2 min of an H100."]}}